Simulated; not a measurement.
{"formula": "C10H6Br4Cl2HgN2", "space_group": "P-4b2", "property": "orbital make-up of the electronic states", "method": {"name": "r²SCAN+rVV10, with Löwdin's projections of the states", "program": "our DFT code", "known_error": "In our tests on 61 crystals, our DFT code and VASP agreed within 0.05 eV on a centre and 1 point on a share nine times in ten, but another choice of orbitals often changes a share by 10 to 60% of itself, and typically moves a centre by 0.1 eV, or by 0.3 for an early metal's d and 0.7 for a metal's p."}, "notes": ["Our DFT code projects the states on free atoms' orbitals, made orthogonal by Löwdin's method, and our own script averages over energy, so counts and shares are approximate.", "A shell's centre is the mean energy of the middle 80% of its filled states, over all its element's atoms, and its marks are the means around their 10% and 90% points. Its count includes its share of the bonds, so a formally empty shell has one too.", "What a shell has below the lowest energy that is counted, as in the 2s bands of N, O and F, is left out, so its count can be short.", "Energies are from the valence-band top, and states are counted down to −12 eV, or −17 for Hg 5d. A shell may have gaps between its marks, so its centre is a mean and needn't be a level. Weight in a distant band can pull a mark far out, and the centre too.", "The shares of the highest filled and the lowest empty state are means over any states that are degenerate with them. Those within 0.3 eV can differ, since a flatter band nearby can outweigh that state.", "The rest of the states lies in shells that aren't named, such as most elements' outer s, or in no orbital, as between the atoms. Most metals' empty p shells aren't projected on, so their neighbours' counts and shares take in part of that weight.", "These states are calculated without spin–orbit coupling, which would split Br 4p and Hg 5d.", "The remaining notes are on the crystal's structure and ground state.", "The gap in r²SCAN+rVV10 is typically 20 to 30% too narrow, by our tests."], "structure": {"cell": {"a": 13.995, "c": 3.854}, "sites": [["Hg", "2c", 0, 0.5, 0], ["C", "4g", 0.2399, 0.7399, 0], ["C", "8i", 0.0996, 0.2927, 0.1192], ["C", "8i", 0.1686, 0.2216, 0.1219], ["N", "4g", 0.3798, 0.8798, 0], ["H", "4g", 0.1852, 0.6852, 0], ["H", "8i", 0.0277, 0.281, 0.2148], ["Br", "8i", 0.099, 0.8635, 0.7072], ["Cl", "4h", 0.0947, 0.5947, 0.5]], "relaxed_in": "r²SCAN+rVV10", "starting_structure": "a measured one from the Crystallography Open Database"}, "values": {"filled_shells": {"Hg 5d": {"electrons_per_atom": 10.0, "centre_eV": -4.88, "lower_mark_eV": -5.7, "upper_mark_eV": -2.9}, "C 2p": {"electrons_per_atom": 2.7, "centre_eV": -5.23, "lower_mark_eV": -9.9, "upper_mark_eV": -1.2}, "N 2p": {"electrons_per_atom": 3.5, "centre_eV": -4.45, "lower_mark_eV": -9.2, "upper_mark_eV": -1.0}, "H 1s": {"electrons_per_atom": 0.7, "centre_eV": -6.05, "lower_mark_eV": -9.7, "upper_mark_eV": -3.4}, "Br 4p": {"electrons_per_atom": 5.0, "centre_eV": -2.21, "lower_mark_eV": -5.4, "upper_mark_eV": -0.6}, "Cl 3p": {"electrons_per_atom": 5.7, "centre_eV": -1.28, "lower_mark_eV": -3.7, "upper_mark_eV": -0.2}}, "shares_within_0.3_eV_of_the_valence_band_top_percent": {"Cl 3p": 55, "Hg 5d": 14, "N 2p": 14, "Br 4p": 6, "C 2p": 5, "H 1s": 1, "the rest": 5}, "shares_within_0.3_eV_of_the_conduction_band_bottom_percent": {"C 2p": 63, "N 2p": 25, "Br 4p": 1, "Cl 3p": 1, "the rest": 9}, "shares_of_the_highest_filled_state_percent": {"Cl 3p": 82, "Hg 5d": 13, "Br 4p": 2, "N 2p": 2, "C 2p": 1, "the rest": 1}, "shares_of_the_lowest_empty_state_percent": {"C 2p": 65, "N 2p": 26, "Br 4p": 1, "the rest": 8}}, "ground_state": {"method": "r²SCAN+rVV10", "program": "our DFT code", "energy_above_hull_meV_per_atom": 278, "magnetic_order": "none"}, "run_times": {"this_property": ["Our DFT code, r²SCAN+rVV10 single point with density of states (50 atoms, 63 k-points, 240-point k-mesh for the density of states): 99 s on 16 vCPUs (AMD EPYC)."]}}